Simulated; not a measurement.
{"formula": "InGa3As4", "space_group": "P-43m", "property": "electronic permittivity and Born charges", "method": {"name": "HSE06 perturbation theory, with the ions held, on the structure from r²SCAN+rVV10", "program": "dft", "known_error": "In our tests of HSE06 on 19 crystals without moments, the electronic permittivity was typically 2% from the measured one, and at worst 35% too low."}, "notes": ["The indices and the reflectance, at normal incidence, hold well below the gap and above the vibrations, and the polarisability is by Clausius and Mossotti's relation.", "Tensors have x along a and y in the plane of a and b, and a Born tensor is that of the atom at its site's listed position, with a row for each direction of the field.", "The structure's stability wasn't tested in HSE06."], "caution": "Some of these results are doubtful; see the notes after them.", "values": {"electronic_permittivity": 11.1, "refractive_index": 3.33, "principal_refractive_indices": [3.333, 3.333, 3.333], "birefringence": 0.0, "reflectance_below_the_gap": 0.29, "electronic_polarisability_Å3_per_formula_unit": 35.1, "electronic_permittivity_tensor": [[11.1, 0, 0], [0, 11.1, 0], [0, 0, 11.1]], "born_charges_e": [{"site": "In", "mean": 2.31}, {"site": "Ga", "mean": 2.28, "tensor": [[2.53, 0, 0], [0, 2.15, 0], [0, 0, 2.15]]}, {"site": "As", "mean": -2.29, "tensor": [[-2.29, 0.1, 0.1], [0.1, -2.29, 0.1], [0.1, 0.1, -2.29]]}]}, "structure": {"cell": {"a": 5.757}, "sites": [["In", "1a", 0, 0, 0], ["Ga", "3c", 0, 0.5, 0.5], ["As", "4e", 0.2596, 0.2596, 0.2596]], "relaxed_in": "r²SCAN+rVV10", "starting_structure": "an ordered model of a disordered alloy, made by putting other elements into a structure from the Materials Project or the Crystallography Open Database and relaxing it with the learned potential PET-OMat"}, "ground_state": {"method": "r²SCAN+rVV10", "program": "dft", "energy_above_hull_meV_per_atom": 20, "magnetic_order": "none"}, "notes_on_the_results": {"notes": ["Where the gap without exact exchange is narrow or closed, as it is here, HSE06's electronic permittivity can be far off.", "The remaining notes are on the crystal's structure and ground state.", "At its size, the gap in r²SCAN+rVV10 is typically 20 to 40% too narrow, by our tests, and can be under half the real one."]}, "run_times": {"this_property": ["HSE06 single point (8 atoms, 54 k-points): 16 s on 16 vCPUs (AMD EPYC).", "HSE06 DFPT permittivity and Born charges with their ground state (8 atoms, 54 k-points, 1,600-point non-uniform k-mesh for the field's response in a reduced basis, 2×2×2 k-mesh for the exact exchange in that response): 11 min on 32 vCPUs (AMD EPYC).", "Together these used 5.8 vCPU-hours."]}}